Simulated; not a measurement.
{"formula": "C15H11N3O3", "space_group": "Cc", "property": "band gap under pressure", "method": {"name": "r²SCAN+rVV10, from cells of slightly less and more volume with the shape and atoms relaxed, at 0 K", "program": "dft", "known_error": "In our tests of r²SCAN on nine mostly stiff crystals without moments, the gap's dE/d ln V was on average 1.0 eV from the measured one and its dE/dP 7 meV per GPa, though a soft crystal's error per GPa can be many times that."}, "notes": ["Its molecules, chains or layers are only weakly bound to one another, so the modulus, and any slope per GPa, is rough."], "caution": "The crystal's structure or ground state is in some doubt; see the notes after the results.", "values": {"gap_slope_with_pressure_meV_per_GPa": -103, "gap_slope_with_log_volume_eV": 1.31, "least_direct_gap_slope_with_log_volume_eV": 1.29, "hydrostatic_bulk_modulus_GPa": 12.8}, "structure": {"cell": {"a": 13.214, "b": 4.643, "c": 20.288, "beta": 98.03}, "sites": [["C", "4a", 0, 0.0538, 0], ["C", "4a", 0.0054, 0.2184, 0.7815], ["C", "4a", 0.0287, 0.4503, 0.8252], ["C", "4a", 0.0539, 0.4034, 0.5869], ["C", "4a", 0.0815, 0.1109, 0.7451], ["C", "4a", 0.0974, 0.0697, 0.5043], ["C", "4a", 0.1243, 0.297, 0.5487], ["C", "4a", 0.1488, 0.0269, 0.7153], ["C", "4a", 0.2294, 0.1158, 0.4312], ["C", "4a", 0.3351, 0.2964, 0.3128], ["C", "4a", 0.36, 0.07, 0.3573], ["C", "4a", 0.407, 0.4012, 0.2753], ["C", "4a", 0.4295, 0.4477, 0.0379], ["C", "4a", 0.4568, 0.2179, 0.0805], ["C", "4a", 0.4569, 0.0543, 0.8626], ["H", "4a", 0.0738, 0.4243, 0.1223], ["H", "4a", 0.1035, 0.5483, 0.8296], ["H", "4a", 0.1585, 0.2581, 0.9527], ["H", "4a", 0.2004, 0.3873, 0.5546], ["H", "4a", 0.2072, 0.0445, 0.1875], ["H", "4a", 0.2592, 0.3886, 0.3065], ["H", "4a", 0.2911, 0.2621, 0.9044], ["H", "4a", 0.3533, 0.5359, 0.0335], ["H", "4a", 0.3872, 0.4229, 0.7409], ["H", "4a", 0.4755, 0.2332, 0.8964], ["H", "4a", 0.4797, 0.2716, 0.4652], ["O", "4a", 0.2314, 0.3821, 0.4331], ["O", "4a", 0.2979, 0.2242, 0.1149], ["O", "4a", 0.4041, 0.1115, 0.6532], ["N", "4a", 0.1651, 0.0449, 0.9643], ["N", "4a", 0.2897, 0.0453, 0.8965], ["N", "4a", 0.3817, 0.1029, 0.1189]], "relaxed_in": "r²SCAN+rVV10", "starting_structure": "a measured one from the Crystallography Open Database"}, "ground_state": {"method": "r²SCAN+rVV10", "program": "dft", "energy_above_hull_meV_per_atom": 355, "band_gap_eV": 1.96, "magnetic_order": "none"}, "notes_on_the_results": {"notes": ["With 2% less and more volume (steps of 0.02 in ln V), and the shape and atoms relaxed, the pressure changes by +0.28 and −0.24 GPa, which is a bulk modulus of 12.8 GPa. Each 1% of volume changes a by 0.43%, b by 0.19% and c by 0.28%, and the angles too.", "The r²SCAN+rVV10 gap changes by −27 meV when squeezed and by +25 meV when stretched, so dE/d ln V is 1.31 eV and dE/dP is −102.6 meV per GPa.", "The gap stays direct, so the least direct gap has nearly the same slope.", "The remaining notes are on the crystal's structure and ground state.", "Its volume ends 7% smaller than in the measured structure from which it began. The calculation leaves out thermal and zero-point expansion.", "In our tests on crystals of molecules, so narrow a gap in r²SCAN+rVV10 was typically 25 to 40% narrower than HSE06's, which may itself be too narrow."]}, "run_times": {"this_property": ["r²SCAN+rVV10 relaxation in a fixed cell, 9 runs (64 atoms, 80 k-points): from 52 s (1 step) to 4.0 min (9 steps) on 16 vCPUs (Intel Xeon), summing to 19 min.", "r²SCAN+rVV10 single point with band energies, 3 runs (64 atoms, 15 k-points, bands at 33 k-points): 13 to 58 s each on 16 vCPUs, summing to 92 s.", "Together these used 5.6 vCPU-hours."]}}